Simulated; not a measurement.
{"formula": "Cs2PbCl6", "space_group": "Fm-3m", "property": "orbital make-up of the electronic states", "method": {"name": "r²SCAN+rVV10, with Löwdin's projections of the states", "program": "our DFT code", "known_error": "In our tests on 61 crystals, our DFT code and VASP agreed within 0.05 eV on a centre and 1 point on a share nine times in ten, but another choice of orbitals often changes a share by 10 to 60% of itself, and typically moves a centre by 0.1 eV, or by 0.3 for an early metal's d and 0.7 for a metal's p."}, "notes": ["Our DFT code projects the states on free atoms' orbitals, made orthogonal by Löwdin's method, and our own script averages over energy, so counts and shares are approximate.", "A shell's centre is the mean energy of the middle 80% of its filled states, over all its element's atoms, and its marks are the means around their 10% and 90% points. Its count includes its share of the bonds, so a formally empty shell has one too.", "Energies are from the valence-band top, and states are counted down to −17 eV. A shell may have gaps between its marks, so its centre is a mean and needn't be a level. Weight in a distant band can pull a mark far out, and the centre too.", "The shares of the highest filled and the lowest empty state are means over any states that are degenerate with them. Those within 0.3 eV can differ, since a flatter band nearby can outweigh that state.", "The rest of the states lies in shells that aren't named, such as most elements' outer s, or in no orbital, as between the atoms. Most metals' empty p shells aren't projected on, so their neighbours' counts and shares take in part of that weight.", "The empty d shell of Cs isn't projected on, so the other atoms' shares take in part of that weight.", "These states are calculated without spin–orbit coupling, which would split Cs 5p and Pb 6p.", "The remaining notes are on the crystal's structure and ground state.", "The gap of a halide in r²SCAN+rVV10 is typically 25 to 35% too narrow, by our tests."], "values": {"filled_shells": {"Cs 5p": {"electrons_per_atom": 6.0, "centre_eV": -5.59, "lower_mark_eV": -5.7, "upper_mark_eV": -5.3}, "Pb 6s": {"electrons_per_atom": 1.3, "centre_eV": -7.51, "lower_mark_eV": -14.2, "upper_mark_eV": -6.6}, "Pb 6p": {"electrons_per_atom": 1.7, "centre_eV": null, "lower_mark_eV": null, "upper_mark_eV": -2.4}, "Cl 3p": {"electrons_per_atom": 5.5, "centre_eV": -0.98, "lower_mark_eV": -2.9, "upper_mark_eV": -0.2}}, "shares_within_0.3_eV_of_the_valence_band_top_percent": {"Cl 3p": 99, "the rest": 1}, "shares_within_0.3_eV_of_the_conduction_band_bottom_percent": {"Cl 3p": 61, "Pb 6s": 32, "the rest": 7}, "shares_of_the_highest_filled_state_percent": {"Cl 3p": 100}, "shares_of_the_lowest_empty_state_percent": {"Cl 3p": 59, "Pb 6s": 33, "the rest": 9}}, "structure": {"cell": {"a": 10.363}, "sites": [["Cs", "8c", 0.25, 0.25, 0.25], ["Pb", "4a", 0, 0, 0], ["Cl", "24e", 0.2454, 0, 0]], "relaxed_in": "r²SCAN+rVV10", "starting_structure": "a measured one from the Crystallography Open Database"}, "ground_state": {"method": "r²SCAN+rVV10", "program": "our DFT code", "energy_above_hull_meV_per_atom": 0, "magnetic_order": "none"}, "notes_on_the_results": {"notes": ["Part of Pb 6p lies far down, among the s bands, which pull its lower mark down to −13.5 eV, and can pull its centre too, which comes out at −6.01 eV, so neither is given as a value.", "The highest energy at which Cs 5p holds most of the states is −5.48 eV, and the next band begins 2.40 eV above that."]}, "run_times": {"this_property": ["Our DFT code, r²SCAN+rVV10 single point with density of states (9 atoms, 5×5×5 k-mesh, 10×10×10 k-mesh for the density of states): 7 s on 16 vCPUs (AMD EPYC)."]}}